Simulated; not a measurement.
{"formula": "Pb2Cu7(AsO4)6", "space_group": "P-1", "property": "band gap and magnetic moments under pressure", "method": {"name": "r²SCAN, from cells of slightly less and more volume with the shape and atoms relaxed, at 0 K", "program": "dft", "known_error": "In our tests of r²SCAN on nine mostly stiff crystals without moments, the gap's dE/d ln V was on average 1.0 eV from the measured one and its dE/dP 7 meV per GPa, though a soft crystal's error per GPa can be many times that, and those tests say nothing of a magnet's slopes."}, "notes": ["The slopes leave out spin–orbit coupling, which can change them.", "The remaining notes are on the crystal's structure and ground state.", "r²SCAN can choose the wrong magnetic order, or give one to a crystal that really has none."], "caution": "Some of these results are doubtful; see the notes after them.", "structure": {"cell": {"a": 5.173, "b": 8.353, "c": 11.285, "alpha": 90.33, "beta": 90.59, "gamma": 93.33}, "sites": [["Pb", "2i", 0.4997, 0.5394, 0.3306], ["Cu", "1a", 0, 0, 0], ["Cu", "1e", 0.5, 0.5, 0], ["Cu", "1f", 0.5, 0, 0.5], ["Cu", "2i", 0.0188, 0.7191, 0.8342], ["Cu", "2i", 0.0357, 0.0806, 0.6792], ["As", "2i", 0.027, 0.6607, 0.1147], ["As", "2i", 0.0347, 0.7298, 0.5521], ["As", "2i", 0.4821, 0.0811, 0.2201], ["O", "2i", 0.109, 0.3402, 0.3216], ["O", "2i", 0.1199, 0.7816, 0.9983], ["O", "2i", 0.127, 0.7481, 0.2422], ["O", "2i", 0.1835, 0.9173, 0.5803], ["O", "2i", 0.1874, 0.2481, 0.5553], ["O", "2i", 0.1977, 0.492, 0.1025], ["O", "2i", 0.2303, 0.0968, 0.1236], ["O", "2i", 0.2693, 0.609, 0.5138], ["O", "2i", 0.2925, 0.0469, 0.8156], ["O", "2i", 0.291, 0.3947, 0.8788], ["O", "2i", 0.328, 0.0229, 0.3495], ["O", "2i", 0.3766, 0.7294, 0.7749]], "relaxed_in": "r²SCAN", "starting_structure": "a calculated one from the Materials Project"}, "values": {"gap_slope_with_pressure_meV_per_GPa": 24.6, "gap_slope_with_log_volume_eV": -2.15, "least_direct_gap_slope_with_log_volume_eV": null, "log_moment_slope_with_log_volume": -0.01, "hydrostatic_bulk_modulus_GPa": 87.2}, "ground_state": {"method": "r²SCAN", "program": "dft", "energy_above_hull_meV_per_atom": 0, "band_gap_eV": 1.13, "band_gap_with_spin_orbit_eV": 1.12, "magnetic_order": "ferrimagnetic"}, "notes_on_the_results": {"notes": ["With 2% less and more volume (steps of 0.02 in ln V), and the shape and atoms relaxed, in the same magnetic order, the pressure changes by +1.84 and −1.65 GPa, which is a bulk modulus of 87.2 GPa. Each 1% of volume changes a by 0.35%, b by 0.41% and c by 0.25%, and the angles too.", "The r²SCAN gap changes by +41 meV when squeezed and by −45 meV when stretched, so dE/d ln V is −2.15 eV and dE/dP is 24.6 meV per GPa.", "The least direct gap changes by +1 meV when squeezed and by −65 meV when stretched. Those make no single slope. The squeezed side alone gives a dE/d ln V of −0.06 eV and the stretched side −3.25, and neither counts as a result.", "The integral of the spin density's size, which is 0.17 μB per atom, changes by +0.03% when squeezed and by 0.00% when stretched, so d ln m/d ln V is −0.01. The net moment doesn't change.", "The remaining notes are on the crystal's structure and ground state.", "Without a U, the gap in r²SCAN of a compound with moments on an open d shell can be several times too narrow."]}, "run_times": {"this_property": ["r²SCAN relaxation in a fixed cell, 9 runs (39 atoms, 84 k-points, spin-polarised): from 2.0 min (5 steps) to 3.7 min (6 steps) on 16 vCPUs, summing to 27 min.", "r²SCAN single point with band energies, 3 runs (39 atoms, 84 k-points, spin-polarised): from 54 s (bands at 40 k-points) to 3.3 min (bands at 43 k-points) on 16 vCPUs, summing to 5.3 min.", "Together these used 8.5 vCPU-hours."]}}